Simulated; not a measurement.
{"step": "Rh(cod)(Cp)* → Rh(cod)* + (Cp)*", "covered_by": "O*, 12 in the cell, or 7.6 a nm²", "abbreviations": {"cod": "1,5-cyclooctadiene, C8H12", "Cp": "cyclopentadienyl, C5H5"}, "face": "Rh(111)", "about": "Part of a network of reactions for the thermal atomic layer deposition of Rh on itself. The slab was cut from the crystal at rev-vdW-DF2's lattice (a = 3.811 Å), and is 6.6 Å thick, with its lowest 50% of atoms held. In rev-vdW-DF2's tests of this slab with Cl, CO and an adatom, a finer k-mesh than the energies' moved an energy of adsorption by up to 0.01 eV (0.6%), a wider cell (where the site was the same) by 0.04 eV (2.1%), and more held layers by 0.06 eV (3.0%), where the percentages are of those energies' mean size. The clean slab has no moment in rev-vdW-DF2, but r²SCAN+rVV10 has a magnetic state that is 3 meV an atom lower, which isn't used.", "method": "Plane-wave PAW DFT in our DFT code. rev-vdW-DF2 made the structures and vibrations, from starts that learned potentials proposed, and r²SCAN+rVV10, optB88-vdW and RPBE are single points on those structures. optB88-vdW is close kin to rev-vdW-DF2, so their agreement shows little. RPBE has no dispersion, so it binds large fragments too weakly, to the slab and to each other. A star marks what is adsorbed. Energies are electronic, with no zero-point energy unless they say so. PET-MAD ran with D3 dispersion. The slab is Rh100, with its lowest 50 atoms held, in a cell of 1.57 nm² by 27.5 Å, with a dipole correction. Its k-mesh is 2×2 shifted for structures and 3×3 for energies, which are extrapolated from a Gaussian smearing of 0.2 eV. Each energy had a search for lower electronic states. rev-vdW-DF2's also tested for a magnet, and the other methods have spin only where it found one. In a bond or a structure the slab's atoms are marked (s) and the layer's (l), and z is from the slab's highest atom under the layer alone. Atoms count as bonded within 1.22 times the sum of their covalent radii plus 0.1 Å, and hollows of different stacking aren't told apart. Wavenumbers are with the slab held still, so by the reduced mass the stretch of a bond to one of its atoms is too low, by up to about half where that atom is much the lighter. The layer is held still too, so the stretch of a heavy atom's bond to one of its light atoms can be several times too low. The layer's copies are spectators, and whatever the equation names is added to them. Every structure has that same count, which stay whole on the slab but are arranged anew, and its energy is taken against the layer alone, as its own search arranged it, which needn't be the lowest way. What is added can squeeze the spectators into the rest of a small cell, which can cost more than on a wide face at this coverage. Only a metal atom that is added, bare or in a complex, may bond to spectators, and not if one of its ligands is their like. Any other bond to one counts as another species, and so as another step. Whether such a layer would form, or last at a process's temperature, isn't tested here. Each reactant and product is at its lowest found, in a cell of its own with the whole layer. But Rh(cod)(Cp)* was sought by landing the free molecule, so a lower form may lie behind a barrier. A path may pass through such a form, and the values still count from the given one.", "the_layer_alone_in_rev-vdW-DF2": {"copies_by_their_bonds": {"O to 3 Rh": 12}}, "search": "The learned potential PET-MAD began 64 scans, tried tops in 256 further arrangements of the spectators, and refined the lowest. DFT tried 4 of its lowest paths, and a lower one may exist. Moves between sites, of the spectators too, are taken to be faster than the step.", "known_errors": ["Against 15 barriers of small molecules on Ru, Rh, Ir and NiAl, derived from measurements (three are those of functionals that match molecular beams, one of them RPBE), the mean absolute error was 0.41 eV (46% of the mean size) in rev-vdW-DF2, 0.50 (55%) in r²SCAN+rVV10, 0.35 (39%) in optB88-vdW and 0.16 (18%) in RPBE. On average rev-vdW-DF2 put the 7 from the gas 0.56 eV (77%) too low, the 5 splittings on the surface 0.29 eV (31%) too low and the 3 recombinations 0.28 eV (22%) too high. In rev-vdW-DF2, 29 differences between them of over 0.2 eV (0.87 on average) were 58% off, and 86% had the right sign. So rev-vdW-DF2 missed our pass mark (0.2 eV and 25%, with differences under 50% off and 85% right in sign). RPBE met it. Trends between faces are barely tested. No measured case had a halogen, a precursor or a large ligand, or was on Mo or a silicide.", "In all 26 whole reactions that were checked against tabulated enthalpies (of metal halides, carbonyls and RuO₄), all four methods put the way from the gaseous precursor to the film too far uphill, by a mean 1.6 to 1.9 eV a molecule (47% to 57% of the mean size). Their spread doesn't show this error, and how it's shared among the steps is unknown.", "That check is of clean faces. Among spectators only two values were checked, water's binding among O on Ru and CO's barrier to burning among O on Rh (with 0.44 of a layer, against the measured 0.5), and the mean absolute error was 0.18 eV (20% of the mean size) in rev-vdW-DF2, 0.33 (37%) in r²SCAN+rVV10, 0.18 (21%) in optB88-vdW and 0.27 (30%) in RPBE. These are too few for a pass.", "A lower arrangement may exist. A fragment that is no step's reactant has seldom had such a start.", "Of 161 random states and tops on covered faces, a search twice as long from another seed found one lower by over 0.1 eV for 29 (18%), by 1.12 eV at most, and only a higher one for 25. It found one for 1 of the 2 that had none.", "In 14 random cases with no spin in the narrower cells, VASP's r²SCAN+rVV10 gave the saddles' heights over their two ends within 0.008 eV of this program's on average (1.0% of their mean size), and 0.04 eV at worst."], "outcome": "On the lowest proposed path DFT couldn't converge this step's saddle, so the barrier is only an estimate, which may be too high or too low. The top is no stationary point: DFT relaxed it with its reacting coordinates held where PET-MAD's path was highest, and with springs on any other bond within the adsorbate that was about to part. Its distances from the slab were held too, as a first relaxation slid away from that point or was otherwise unsound. ", "in_rev-vdW-DF2": {"apart": {"Rh(cod)(Cp)*": "C to 1 Rh"}, "at_the_top": {"bonds_to_the_slab_Å": "none, and the nearest contact is 2.43 Å", "own_bonds_Å": {"Rh1–C2": 2.19, "Rh1–C4": 2.22, "C2–C4": 1.4, "C4–C6": 1.51, "C6–C9": 1.53, "Rh1–C12": 2.2, "C9–C12": 1.5, "Rh1–C14": 2.14, "C12–C14": 1.41, "C14–C16": 1.53, "C2–C19": 1.51, "C16–C19": 1.55, "Rh1–C22": 2.38, "C22–C24": 1.43, "Rh1–C26": 2.42, "C24–C26": 1.4, "Rh1–C28": 2.16, "C26–C28": 1.43, "Rh1–C30": 2.19, "C22–C30": 1.4, "C28–C30": 1.46}, "bader_charge_e": 0.77, "bader_charges_e": {"Rh1": 0.57, "C2": -0.07, "C4": -0.1, "C6": 0.04, "C9": 0.06, "C12": -0.07, "C14": -0.08, "C16": 0.05, "C19": 0.05, "C22": -0.07, "C24": -0.04, "C26": -0.04, "C28": -0.11, "C30": -0.09}, "work_function_eV": {"the_layer_alone": 6.37, "with_it": 4.23}, "moment_of_the_cell_μB": 0.59, "wavenumbers_cm-1": "23i 14 34 45 55 64 68 94 106 128 173 181 220 250 256 328 331 352 367 423 460 495 540 555 571 675 690 754 761 780 781 803 815 817 819 824 845 860 876 890 906 952 958 968 976 987 999 1007 1046 1049 1055 1071 1124 1137 1160 1173 1204 1214 1225 1241 1276 1284 1302 1318 1325 1351 1365 1370 1398 1419 1425 1438 1459 1466 1471 1490 2872 2910 2916 2960 2968 2972 2981 2995 3011 3026 3035 3047 3088 3117 3131 3148 3150", "to_the_nearest_spectators_Å": ["H31–O(l) 2.20", "H7–O(l) 2.33", "H7–O(l) 2.51"]}}, "notes": ["The clean face's top is no saddle.", "The two faces' tops are bound in unlike ways, so their difference includes a change of path.", "In RPBE the reactant lies above the free molecule at this structure, so barriers and rates from that state mean little there."], "doubts": ["The barrier to getting through the layer from the gas has no estimate here, and may be what limits this step.", "Some of these results are doubtful; see the notes after them."], "notes_on_the_results": {"doubts": ["The top has a moment, but r²SCAN+rVV10 would make the whole slab a magnet. So that method ran without spin, and its energy includes rev-vdW-DF2's change with spin, of -0.02 eV."]}, "run_times": ["a search for a fragment's layers with the learned potential PET-MAD (133 atoms): 1,316 s on 16 vCPUs (AMD EPYC).", "anneals by molecular dynamics, and relaxations with a learned potential, and not DFT (112 atoms): 91 s on one shared H100.", "relaxations with a learned potential, and not DFT (112 atoms): 1 s on one shared H100.", "rev-vdW-DF2 relaxation of a slab in our DFT code, 4 runs (112 atoms): 83 to 113 s each on 16 vCPUs (AMD EPYC).", "rev-vdW-DF2 single point on a slab in our DFT code, with a search for lower electronic states, 4 runs (112 to 143 atoms): 72 to 828 s each on 16 vCPUs (AMD EPYC, Intel Xeon).", "a search for a fragment's poses with the learned potential PET-MAD (131 atoms): 1,422 s on 16 vCPUs (AMD EPYC).", "a search for a step's saddles with the learned potential PET-MAD, 2 runs (131 to 143 atoms): 4,294 to 11,546 s each on 16 vCPUs (AMD EPYC, Intel Xeon).", "a search for a fragment's poses among spectators with the learned potential PET-MAD (143 atoms): 361 s on 16 vCPUs (AMD EPYC).", "rev-vdW-DF2 search for a saddle and its ends in our DFT code, with the learned potential PET-MAD choosing the steps (143 atoms): 39,823 s on 16 vCPUs (Intel Xeon).", "r²SCAN+rVV10 single point on a slab in our DFT code, with a search for lower electronic states, 2 runs (112 to 143 atoms): 408 to 530 s each on 16 vCPUs (AMD EPYC).", "optB88-vdW single point on a slab in our DFT code, with a search for lower electronic states (112 atoms): 104 s on 16 vCPUs (AMD EPYC).", "RPBE single point on a slab in our DFT code, with a search for lower electronic states (112 atoms): 100 s on 16 vCPUs (AMD EPYC).", "rev-vdW-DF2 relaxation of a held top in our DFT code, with the learned potential PET-MAD choosing the steps (143 atoms): 1,133 s on 16 vCPUs (AMD EPYC).", "rev-vdW-DF2 single point on a slab in our DFT code, with a search for lower electronic states (143 atoms): 568 s on 32 vCPUs (AMD EPYC).", "optB88-vdW single point on a slab in our DFT code, with a search for lower electronic states (143 atoms): 695 s on 32 vCPUs (AMD EPYC).", "RPBE single point on a slab in our DFT code, with a search for lower electronic states (143 atoms): 443 s on 32 vCPUs (Intel Xeon).", "rev-vdW-DF2 force constants of an adsorbate by finite differences in our DFT code, 6 runs (143 atoms): 2,861 to 8,439 s each on 16 vCPUs (AMD EPYC, Intel Xeon)."]}